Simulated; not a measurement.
{"formula": "Zr2RuIr3Si4", "space_group": "P-4m2", "property": "Bader charges", "method": {"name": "r²SCAN, with Bader's analysis of the density", "program": "our DFT code", "known_error": "In our tests on over 100 crystals, our DFT code's and VASP's mean charges of an element differed by 0.01 e in the median, and by about 0.3 e at most, in perchlorates, where our DFT code's match a calculation with all the electrons."}, "notes": ["Sites are numbered by element in the order of the structure's list, and are given only where an element's atoms differ by 0.05 e or more.", "A Bader charge is not an oxidation state: in a salt it's usually smaller, and in an alloy it also counts how the atoms share the space.", "Our own script averages the atoms' charges, and gives any maximum of the density on a bond between two like atoms of a non-metal or metalloid to those atoms.", "Electrons between the atoms, as in an electride, count as an atom's unless the density has a maximum there.", "The values leave out spin–orbit coupling."], "values": {"mean_charges_e": {"Zr": 1.8, "Ru": -1.03, "Ir": -2.64, "Si": 1.34}, "charges_of_unlike_sites_e": {"Ir1": -1.93, "Ir2": -2.99, "Si1": 1.45, "Si2": 1.45, "Si3": 1.23}, "mean_basin_volumes_Å3": {"Zr": 14.2, "Ru": 18.4, "Ir": 24.5, "Si": 9.2}}, "structure": {"cell": {"a": 4.07, "c": 9.49}, "sites": [["Zr", "2g", 0, 0.5, 0.2523], ["Ru", "1a", 0, 0, 0], ["Ir", "1b", 0.5, 0.5, 0], ["Ir", "2g", 0, 0.5, 0.6288], ["Si", "1c", 0.5, 0.5, 0.5], ["Si", "1d", 0, 0, 0.5], ["Si", "2g", 0, 0.5, 0.8715]], "relaxed_in": "r²SCAN", "starting_structure": "a calculated one from the Alexandria database"}, "ground_state": {"method": "r²SCAN", "program": "our DFT code", "energy_above_hull_meV_per_atom": 40, "magnetic_order": "none"}, "run_times": {"this_property": ["Our DFT code, r²SCAN single point with Bader charges (10 atoms, 576 k-points): 90 s on 4 vCPUs (Intel Xeon)."]}}